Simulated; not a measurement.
{"series": "Ions by the loss of I from AlFₙI, in the gas", "what_changes": "the number of F ligands, n", "about": "These values are gathered from the members' own records, and the series may have further members that aren't given here. A pair of members is compared in the methods that have both. The methods disagree on it if two put it in opposite orders, each by more than any stated margin, and it's otherwise too close to tell if one is within that margin. Signs are counted likewise. A percentage is null where the mean size is within the margin. Agreement between methods doesn't show that they're right.", "quantities": [{"quantity": "the threshold at 0 K of dissociative attachment, with the electron on what is lost, in eV", "methods_and_checks": ["A threshold is the least energy that an electron has to bring for the parts at rest, with no barrier or resonance calculated, and a negative one means that the step gives out energy. Single points in PySCF, in a triple-zeta basis with diffuse functions (quadruple zeta for CCSD(T)), on ωB97X-D3(BJ) structures, with a shared spin–orbit shift and, unless the value is vertical, zero-point energy. A member may never have been made. Each ion has the lowest form that any start reached. Other isomers weren't searched for, and may lie lower. Thresholds of attachment aren't checked against measurements."], "members": [{"member": "e⁻ + AlI → Al + I⁻", "ωB97M-V": 0.77, "PBE0-D3(BJ)": 0.7, "r²SCAN-D4": 0.65, "B2GP-PLYP-D3(BJ)": 0.79, "CCSD(T)": 0.68}, {"member": "e⁻ + AlFI → AlF + I⁻", "ωB97M-V": -1.71, "PBE0-D3(BJ)": -1.33, "r²SCAN-D4": -1.2, "B2GP-PLYP-D3(BJ)": -1.41, "CCSD(T)": -1.57}, {"member": "e⁻ + AlF2I → AlF2 + I⁻", "ωB97M-V": 0.54, "PBE0-D3(BJ)": 0.44, "r²SCAN-D4": 0.4, "B2GP-PLYP-D3(BJ)": 0.54, "CCSD(T)": 0.51}], "agreement": {"margin": 0.05, "all methods": {"on_each_member's_sign": {"agree": 3, "disagree": 0}, "on_each_pair's_order": {"agree": 3, "disagree": 0}}, "PBE0-D3(BJ) against ωB97M-V": {"on_each_member's_sign": {"agree": 3, "disagree": 0}, "on_each_pair's_order": {"agree": 3, "disagree": 0}, "mean_difference": 0.07, "mean_absolute_difference_as_percent_of_the_mean_size": 18.2, "mean_absolute_difference_in_changes_between_members_as_percent_of_their_mean_size": 19.4}, "r²SCAN-D4 against ωB97M-V": {"on_each_member's_sign": {"agree": 3, "disagree": 0}, "on_each_pair's_order": {"agree": 3, "disagree": 0}, "mean_difference": 0.0833, "mean_absolute_difference_as_percent_of_the_mean_size": 25.5, "mean_absolute_difference_in_changes_between_members_as_percent_of_their_mean_size": 26.2}, "B2GP-PLYP-D3(BJ) against ωB97M-V": {"on_each_member's_sign": {"agree": 3, "disagree": 0}, "on_each_pair's_order": {"agree": 3, "disagree": 0}, "mean_difference": 0.107, "mean_absolute_difference_as_percent_of_the_mean_size": 10.6, "mean_absolute_difference_in_changes_between_members_as_percent_of_their_mean_size": 12.1}, "CCSD(T) against ωB97M-V": {"on_each_member's_sign": {"agree": 3, "disagree": 0}, "on_each_pair's_order": {"agree": 3, "disagree": 0}, "mean_difference": 0.00667, "mean_absolute_difference_as_percent_of_the_mean_size": 8.6, "mean_absolute_difference_in_changes_between_members_as_percent_of_their_mean_size": 9.3}}}, {"quantity": "the threshold at 0 K of dissociative ionisation, in eV", "methods_and_checks": ["A threshold is the least energy that an electron has to bring for the parts at rest, with no barrier or resonance calculated, and a negative one means that the step gives out energy. Single points in PySCF, in a triple-zeta basis with diffuse functions (quadruple zeta for CCSD(T)), on ωB97X-D3(BJ) structures, with a shared spin–orbit shift and, unless the value is vertical, zero-point energy. A member may never have been made. Each ion has the lowest form that any start reached. Other isomers weren't searched for, and may lie lower. The check that follows covers only the members that are marked as within it. On 16 measured thresholds of dissociative ionisation (of halomethanes, three hydrides and three carbonyls), ωB97M-V is off by a mean of 0.25 eV (2.1%), which passes the limit of 3% that was set beforehand, as do its trends."], "members": [{"member": "e⁻ + AlI → Al⁺ + I + 2 e⁻", "ωB97M-V": 9.35, "PBE0-D3(BJ)": 9.75, "r²SCAN-D4": 9.82, "B2GP-PLYP-D3(BJ)": 9.58, "CCSD(T)": 9.59}, {"member": "e⁻ + AlFI → AlF⁺ + I + 2 e⁻", "ωB97M-V": 10.97, "PBE0-D3(BJ)": 11.23, "r²SCAN-D4": 11.21, "B2GP-PLYP-D3(BJ)": 11.07, "CCSD(T)": 11.04}, {"member": "e⁻ + AlF2I → AlF2⁺ + I + 2 e⁻", "ωB97M-V": 12.03, "PBE0-D3(BJ)": 12.2, "r²SCAN-D4": 12.21, "B2GP-PLYP-D3(BJ)": 12.12, "CCSD(T)": 12.08}], "agreement": {"margin": 0.05, "all methods": {"on_each_member's_sign": {"agree": 3, "disagree": 0}, "on_each_pair's_order": {"agree": 3, "disagree": 0}}, "PBE0-D3(BJ) against ωB97M-V": {"on_each_member's_sign": {"agree": 3, "disagree": 0}, "on_each_pair's_order": {"agree": 3, "disagree": 0}, "mean_difference": 0.277, "mean_absolute_difference_as_percent_of_the_mean_size": 2.6, "mean_absolute_difference_in_changes_between_members_as_percent_of_their_mean_size": 8.6}, "r²SCAN-D4 against ωB97M-V": {"on_each_member's_sign": {"agree": 3, "disagree": 0}, "on_each_pair's_order": {"agree": 3, "disagree": 0}, "mean_difference": 0.297, "mean_absolute_difference_as_percent_of_the_mean_size": 2.8, "mean_absolute_difference_in_changes_between_members_as_percent_of_their_mean_size": 10.8}, "B2GP-PLYP-D3(BJ) against ωB97M-V": {"on_each_member's_sign": {"agree": 3, "disagree": 0}, "on_each_pair's_order": {"agree": 3, "disagree": 0}, "mean_difference": 0.14, "mean_absolute_difference_as_percent_of_the_mean_size": 1.3, "mean_absolute_difference_in_changes_between_members_as_percent_of_their_mean_size": 5.2}, "CCSD(T) against ωB97M-V": {"on_each_member's_sign": {"agree": 3, "disagree": 0}, "on_each_pair's_order": {"agree": 3, "disagree": 0}, "mean_difference": 0.12, "mean_absolute_difference_as_percent_of_the_mean_size": 1.1, "mean_absolute_difference_in_changes_between_members_as_percent_of_their_mean_size": 7.1}}}, {"quantity": "the threshold at 0 K of dissociative attachment, with the electron on what remains, in eV", "methods_and_checks": ["A threshold is the least energy that an electron has to bring for the parts at rest, with no barrier or resonance calculated, and a negative one means that the step gives out energy. Single points in PySCF, in a triple-zeta basis with diffuse functions (quadruple zeta for CCSD(T)), on ωB97X-D3(BJ) structures, with a shared spin–orbit shift and, unless the value is vertical, zero-point energy. A member may never have been made. Each ion has the lowest form that any start reached. Other isomers weren't searched for, and may lie lower. Thresholds of attachment aren't checked against measurements."], "members": [{"member": "e⁻ + AlI → Al⁻ + I", "ωB97M-V": 3.37, "PBE0-D3(BJ)": 3.16, "r²SCAN-D4": 3.07, "B2GP-PLYP-D3(BJ)": 3.4, "CCSD(T)": 3.19}, {"member": "e⁻ + AlF2I → AlF2⁻ + I", "ωB97M-V": 1.38, "PBE0-D3(BJ)": 1.51, "r²SCAN-D4": 1.63, "B2GP-PLYP-D3(BJ)": 1.57, "CCSD(T)": 1.45}], "agreement": {"margin": 0.05, "all methods": {"on_each_member's_sign": {"agree": 2, "disagree": 0}, "on_each_pair's_order": {"agree": 1, "disagree": 0}}, "PBE0-D3(BJ) against ωB97M-V": {"on_each_member's_sign": {"agree": 2, "disagree": 0}, "on_each_pair's_order": {"agree": 1, "disagree": 0}, "mean_difference": -0.04, "mean_absolute_difference_as_percent_of_the_mean_size": 7.2, "mean_absolute_difference_in_changes_between_members_as_percent_of_their_mean_size": 17.1}, "r²SCAN-D4 against ωB97M-V": {"on_each_member's_sign": {"agree": 2, "disagree": 0}, "on_each_pair's_order": {"agree": 1, "disagree": 0}, "mean_difference": -0.025, "mean_absolute_difference_as_percent_of_the_mean_size": 11.6, "mean_absolute_difference_in_changes_between_members_as_percent_of_their_mean_size": 27.6}, "B2GP-PLYP-D3(BJ) against ωB97M-V": {"on_each_member's_sign": {"agree": 2, "disagree": 0}, "on_each_pair's_order": {"agree": 1, "disagree": 0}, "mean_difference": 0.11, "mean_absolute_difference_as_percent_of_the_mean_size": 4.6, "mean_absolute_difference_in_changes_between_members_as_percent_of_their_mean_size": 8.0}, "CCSD(T) against ωB97M-V": {"on_each_member's_sign": {"agree": 2, "disagree": 0}, "on_each_pair's_order": {"agree": 1, "disagree": 0}, "mean_difference": -0.055, "mean_absolute_difference_as_percent_of_the_mean_size": 5.3, "mean_absolute_difference_in_changes_between_members_as_percent_of_their_mean_size": 12.6}}}]}